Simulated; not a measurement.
{"material": "amorphous Si₇₀Al₃₀ oxynitride with 67% N", "nominal_atomic_percent": {"Al": 12.57, "N": 38.92, "O": 19.17, "Si": 29.34}, "how_its_cells_were_made": "The learned potential PET-MAD-S 1.6 cooled 6 melts of about 99 atoms (starting temperature 3700 to 4300 K) at 81 to 94 K/ps, with its pressure corrected to DFT's, to 45% of their starting temperature, and then to 300 K in a few ps. VASP, in r²SCAN+rVV10 without spin, then relaxed each glass's atoms and volume at 0 K. Springs kept the hot anions from pairing. So fast a quench leaves more disorder than a real glass has, and the composition may really crystallise or unmix.", "cell": "Number 6 of 6. One cell's values scatter about the glass's.", "atoms_in_the_cell": {"Al": 13, "N": 39, "O": 19, "Si": 29}, "structure": {"method": "A learned potential's quench, last relaxed in r²SCAN+rVV10 by our DFT code.", "cubic_cell_side_angstrom": 10.436, "positions_angstrom": {"Al": [[7.02, 10.41, 2.13], [6.35, 1.99, 9.49], [5.29, 7.5, 10.39], [2.68, 7.03, 1.4], [8.66, 3.96, 9.22], [2.38, 9.19, 4.15], [9.45, 1.18, 8.64], [10.28, 10.27, 5.82], [1.15, 0.57, 2.06], [3.91, 1.78, 7.38], [7.88, 5.58, 6.35], [5.36, 8.49, 2.94], [10.15, 8.8, 8.65]], "N": [[1.32, 7.95, 8.24], [0.85, 7.01, 0.86], [4.58, 7.36, 1.72], [3.06, 9.83, 9.82], [9.8, 7.53, 3.43], [8.36, 3.73, 7.28], [4.72, 1.74, 3.98], [6.45, 3.84, 3.97], [0.76, 3.84, 6.75], [6.5, 9.33, 6.57], [8.06, 6.88, 7.58], [5.76, 9.19, 9.9], [9.33, 5.62, 9.72], [3.52, 7.07, 9.74], [7.06, 3.57, 9.92], [10.25, 1.52, 6.84], [6.92, 1.83, 5.82], [7.5, 1.43, 3.11], [3.04, 5.29, 1.97], [0.7, 5.08, 3.57], [5.03, 10.18, 1.94], [4.34, 9.24, 4.46], [1.37, 9.33, 5.64], [9.54, 2.88, 4.57], [1.42, 6.6, 5.74], [0.31, 10.42, 9.06], [3.57, 8.33, 7.12], [7.16, 8.81, 2.95], [7.52, 0.65, 8.52], [2.49, 0.25, 3.18], [6.16, 4.85, 6.36], [9.78, 2.63, 9.71], [6.59, 6.34, 9.92], [1.84, 7.73, 3.11], [5.58, 2.38, 7.82], [1.61, 1.53, 0.57], [5.79, 4.75, 1.6], [2.72, 2.01, 5.95], [8.56, 8.46, 9.6]], "O": [[3.86, 4.09, 5.01], [9.24, 9.19, 6.86], [10.15, 1.8, 2.17], [7.76, 7.44, 5.21], [3.03, 5.26, 7.52], [9.1, 5.3, 5.12], [9.72, 0.24, 4.23], [4.7, 0.29, 6.9], [8.69, 4.21, 2.47], [4.92, 1.36, 10.23], [0.7, 4.08, 1.17], [2.28, 2.97, 3.26], [1.68, 5.09, 9.58], [2.31, 1.71, 8.35], [7.41, 6.24, 3.01], [7.69, 0.28, 0.57], [4.96, 6.07, 3.96], [0.25, 9.58, 1.66], [4.45, 4.59, 9.68]], "Si": [[6.42, 2.15, 4.19], [8.1, 6.82, 9.29], [4.61, 5.74, 2.34], [5.34, 4.78, 4.9], [9.63, 3.08, 6.26], [9.58, 4.42, 3.86], [7.13, 4.69, 2.65], [0.24, 2.52, 0.65], [9.14, 1.56, 3.54], [7.85, 8.27, 6.63], [6.68, 3.27, 6.86], [0.37, 8.07, 2.12], [0.41, 5.64, 0.01], [3.32, 2.63, 4.49], [4.63, 10.27, 0.18], [0.78, 6.71, 4.1], [1.8, 4.34, 2.51], [1.76, 0.58, 9.63], [4.76, 9.19, 6.2], [7.4, 9.72, 9.75], [6.0, 4.78, 10.31], [1.87, 8.09, 6.63], [4.14, 0.3, 3.29], [1.42, 2.22, 6.97], [2.91, 8.38, 8.81], [8.09, 7.59, 3.59], [3.21, 5.48, 9.17], [1.71, 5.2, 6.61], [6.45, 0.65, 7.04]]}}, "density": {"method": "The volume that VASP's r²SCAN+rVV10 gave after the learned potential's quench.", "known_error": "It was 4% from the measured density (root mean square) in 45 oxide glasses and dense films.", "g_per_cm3": 2.94}, "thermal_conductivity": {"method": "Calculated by the harmonic theory of Allen and Feldman, in r²SCAN+rVV10 without spin, by our plane-wave PAW DFT code. That relaxed the cell's atoms again at its volume, to 0.003 eV/Å, and found its force constants by perturbation theory, at 500 eV and Γ. They were interpolated to 4×4×4 wavevectors, with the long-ranged forces of the Born charges. A mode's diffusivity sums its couplings to the others by the heat flux, and we gave that sum's delta function a Gaussian's standard deviation of 1.7 meV, which is four spacings of the lower half of the modes. The modes have Bose–Einstein statistics, and the structure is frozen at every temperature. Anharmonicity, the long free paths of sound waves, any electrons' heat and a film's interfaces are left out.", "known_error": "It usually reads low, and it failed its check on films. For about 55 bulk oxide glasses at room temperature, it gave a median 0.8 of the measured value, and 0.65 to 1.1 for eight in ten. About a quarter of those were measured as diffusivities, which we multiplied by our own heat capacities. For 19 oxide and nitride films the median was 0.8 too, but that range was 0.5 to 1.6, and it predicted the changes between one laboratory's films no better than assuming none. In–Zn and In–Ga–Zn oxides read 0.45 to 0.75, and no oxide of Hf or Zr could be checked. Other temperatures are nearly unchecked, and the cold values can be much lower still, as Si₃N₄'s was at 100 K.", "cautions": ["Some of these results are doubtful; see the notes after them."], "at_300_k_w_per_m_k": 1.33, "along_x_y_and_z_at_300_k_w_per_m_k": [1.5, 1.31, 1.18], "by_temperature_w_per_m_k": {"100 K": 0.505, "150 K": 0.804, "200 K": 1.03, "250 K": 1.2, "300 K": 1.33, "400 K": 1.5, "500 K": 1.6, "600 K": 1.67}, "notes_on_the_results": {"cautions": ["In this cell, halving or doubling the Gaussian changes the value at 100 K by 16%."]}}, "dielectric_response": {"method": "Perturbation theory in r²SCAN+rVV10 by our DFT code, on a shifted 2×2×2 mesh, with the ions' part from the harmonic modes at Γ. One soft mode can dominate that part in a cell.", "known_error": "These weren't themselves checked against measurements. In 356 oxide cells both constants were a median 2% above those of a method in VASP, whose static constant erred by about 25% against measured oxides. That one was 1.6 to 1.8 times too high for five of nine films with much La or Zr, and only 0.4 to 0.6 of the four highest measured constants, those of Nb₂O₅, SrTa₂O₆, LaLuO₃ and a bismuth borate.", "electronic_dielectric_constant": 3.53, "static_dielectric_constant": 7.99, "mean_born_charges_e": {"Al": 2.69, "N": -2.33, "O": -1.99, "Si": 3.22}}, "run_times": ["r²SCAN+rVV10 relaxation, perturbation theory with a field and Allen–Feldman sums in our DFT code (100 atoms): 349 s on 16 vCPUs (Intel Xeon)."]}